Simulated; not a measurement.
{"material": "amorphous Ti₀.₈Si₀.₂O₂ on 4H-SiC", "family": "amorphous insulators on GaN and silicon carbide", "design": {"channel": "4H-SiC", "host": "Ti", "guest": "Si", "share": 0.2, "nitrogen": 0}, "what": "one periodic stack of amorphous Ti₀.₈Si₀.₂O₂ and 4H-SiC(0001), with two interfaces", "formula": "Ti28C120H24O82Si127", "method": "Quenched from the melt with the learned potential PET-MAD, and partly relaxed in r²SCAN with the channel's inner planes held. The barriers use this stack's line-up, HSE06 edges for the channel, and dielectric-dependent PBE0 edges for the vibrating glass. The channel is two mirrored halves, whose backs are capped with hydrogen and face each other across a gap.", "check_against_measurements": {"summary": "Barriers for holes were compared with 18 photoemission values from three groups, mostly of simple oxides on GaN. A change of insulator within one group's values was 0.63 eV off, against 1.03 eV for predicting no change, but among the metal oxides alone it was hardly better than predicting no change. Barriers for electrons failed the same check (1.6 eV off, no better than no change), and oxynitrides, the interface's own dipole and the other properties are unchecked.", "properties": {"barrier for holes": {"bar": "missed, with an error in a change of 0.63 eV, where 0.5 was allowed and predicting no change gives 1.03", "least_change_taken_as_resolved": "0.65 eV"}}, "failed": {"barrier for electrons": "an error in a change of 1.63 eV, against a bar of 0.50 and 1.60 for predicting no change"}}, "caveats": ["The hybrid's gaps of these glasses can miss those of real films by about 2 eV either way. Silica's is 9.9 eV against a measured 8.9 (Afanas'ev and Stesmans, 2000), and MgO's barriers on GaN are 2.3 eV for holes and 0.1 for electrons, against a measured 1.2 and 2.8 (Supardan and colleagues, 2019)."], "caution": "Some of these results are doubtful; see the notes after them.", "quench_ps": 13.8, "barriers_ev": {"electrons": -0.011, "holes": 2.131}, "r2scan_gap_at_one_k_point_ev": 1.869, "largest_force_left_ev_angstrom": 0.042, "structure_from_learned_potential": {"lattice_angstrom": [[9.228, 5.328, 0.0], [-9.228, 5.328, 0.0], [0.0, 0.0, 45.285]], "sites_fractional": [["Si", 0.0007, 0.5037, 0.6044], ["Si", 0.163, 0.8334, 0.6059], ["Si", 0.0029, 0.0065, 0.6047], ["Si", 0.1685, 0.3381, 0.6027], ["Si", 0.3366, 0.6738, 0.6052], ["Si", 0.3337, 0.1731, 0.6048], ["Si", 0.4978, 0.5036, 0.6056], ["Si", 0.6697, 0.848, 0.6067], ["Si", 0.5048, 0.009, 0.6057], ["Si", 0.6742, 0.345, 0.6074], ["Si", 0.8309, 0.6711, 0.6046], ["Si", 0.8332, 0.1696, 0.6041], ["C", 0.1679, 0.67, 0.5915], ["C", 0.3333, 0.0036, 0.5932], ["C", 0.1683, 0.1706, 0.5899], ["C", 0.3349, 0.5062, 0.5906], ["C", 0.5019, 0.8411, 0.5913], ["C", 0.5037, 0.3389, 0.5921], ["C", 0.6634, 0.6739, 0.5928], ["C", 0.8365, 0.0057, 0.5908], ["C", 0.6692, 0.1753, 0.5914], ["C", 0.8359, 0.5067, 0.5908], ["C", 0.9994, 0.8374, 0.5914], ["C", 0.0, 0.3359, 0.591], ["Si", 0.1668, 0.6673, 0.5497], ["Si", 0.3333, 0.0005, 0.5503], ["Si", 0.1668, 0.167, 0.549], ["Si", 0.3341, 0.5013, 0.5493], ["Si", 0.5005, 0.8347, 0.5498], ["Si", 0.5011, 0.3343, 0.5501], ["Si", 0.6654, 0.668, 0.5502], ["Si", 0.8336, 0.0006, 0.5494], ["Si", 0.6669, 0.1684, 0.5498], ["Si", 0.8334, 0.5008, 0.5496], ["Si", 0.9999, 0.8338, 0.5497], ["Si", 0.9996, 0.3334, 0.5493], ["C", 0.1667, 0.5, 0.5358], ["C", 0.3333, 0.8333, 0.5358], ["C", 0.1667, 1.0, 0.5358], ["C", 0.3333, 0.3333, 0.5358], ["C", 0.5, 0.6667, 0.5358], ["C", 0.5, 0.1667, 0.5358], ["C", 0.6667, 0.5, 0.5358], ["C", 0.8333, 0.8333, 0.5358], ["C", 0.6667, 1.0, 0.5358], ["C", 0.8333, 0.3333, 0.5358], ["C", 0.0, 0.6667, 0.5358], ["C", 0.0, 0.1667, 0.5358], ["Si", 0.1667, 0.5, 0.4939], ["Si", 0.3333, 0.8333, 0.4939], ["Si", 0.1667, 1.0, 0.4939], ["Si", 0.3333, 0.3333, 0.4939], ["Si", 0.5, 0.6667, 0.4939], ["Si", 0.5, 0.1667, 0.4939], ["Si", 0.6667, 0.5, 0.4939], ["Si", 0.8333, 0.8333, 0.4939], ["Si", 0.6667, 1.0, 0.4939], ["Si", 0.8333, 0.3333, 0.4939], ["Si", 0.0, 0.6667, 0.4939], ["Si", 0.0, 0.1667, 0.4939], ["C", 0.1667, 0.6667, 0.48], ["C", 0.3333, 0.0, 0.48], ["C", 0.1667, 0.1667, 0.48], ["C", 0.3333, 0.5, 0.48], ["C", 0.5, 0.8333, 0.48], ["C", 0.5, 0.3333, 0.48], ["C", 0.6667, 0.6667, 0.48], ["C", 0.8333, 0.0, 0.48], ["C", 0.6667, 0.1667, 0.48], ["C", 0.8333, 0.5, 0.48], ["C", 0.0, 0.8333, 0.48], ["C", 0.0, 0.3333, 0.48], ["Si", 0.1667, 0.6667, 0.4383], ["Si", 0.3333, 0.0, 0.4383], ["Si", 0.1667, 0.1667, 0.4383], ["Si", 0.3333, 0.5, 0.4383], ["Si", 0.5, 0.8333, 0.4383], ["Si", 0.5, 0.3333, 0.4383], ["Si", 0.6667, 0.6667, 0.4383], ["Si", 0.8333, 0.0, 0.4383], ["Si", 0.6667, 0.1667, 0.4383], ["Si", 0.8333, 0.5, 0.4383], ["Si", 0.0, 0.8333, 0.4383], ["Si", 0.0, 0.3333, 0.4383], ["C", 1.0, 0.5, 0.4246], ["C", 0.1667, 0.8333, 0.4246], ["C", 0.0, 0.0, 0.4246], ["C", 0.1667, 0.3333, 0.4246], ["C", 0.3333, 0.6667, 0.4246], ["C", 0.3333, 0.1667, 0.4246], ["C", 0.5, 0.5, 0.4246], ["C", 0.6667, 0.8333, 0.4246], ["C", 0.5, 1.0, 0.4246], ["C", 0.6667, 0.3333, 0.4246], ["C", 0.8333, 0.6667, 0.4246], ["C", 0.8333, 0.1667, 0.4246], ["Si", 1.0, 0.5, 0.3827], ["Si", 0.1667, 0.8333, 0.3827], ["Si", 0.0, 0.0, 0.3827], ["Si", 0.1667, 0.3333, 0.3827], ["Si", 0.3333, 0.6667, 0.3827], ["Si", 0.3333, 0.1667, 0.3827], ["Si", 0.5, 0.5, 0.3827], ["Si", 0.6667, 0.8333, 0.3827], ["Si", 0.5, 1.0, 0.3827], ["Si", 0.6667, 0.3333, 0.3827], ["Si", 0.8333, 0.6667, 0.3827], ["Si", 0.8333, 0.1667, 0.3827], ["C", 0.1667, 0.6667, 0.3688], ["C", 0.3333, 0.0, 0.3688], ["C", 0.1667, 0.1667, 0.3688], ["C", 0.3333, 0.5, 0.3688], ["C", 0.5, 0.8333, 0.3688], ["C", 0.5, 0.3333, 0.3688], ["C", 0.6667, 0.6667, 0.3688], ["C", 0.8333, 0.0, 0.3688], ["C", 0.6667, 0.1667, 0.3688], ["C", 0.8333, 0.5, 0.3688], ["C", 0.0, 0.8333, 0.3688], ["C", 0.0, 0.3333, 0.3688], ["H", 0.1667, 0.6667, 0.3452], ["H", 0.3333, 0.0, 0.3452], ["H", 0.1667, 0.1667, 0.3452], ["H", 0.3333, 0.5, 0.3452], ["H", 0.5, 0.8333, 0.3452], ["H", 0.5, 0.3333, 0.3452], ["H", 0.6667, 0.6667, 0.3452], ["H", 0.8333, 0.0, 0.3452], ["H", 0.6667, 0.1667, 0.3452], ["H", 0.8333, 0.5, 0.3452], ["H", 0.0, 0.8333, 0.3452], ["H", 0.0, 0.3333, 0.3452], ["Si", 0.0011, 0.5016, 0.9995], ["Si", 0.1626, 0.8307, 0.0001], ["Si", 0.0004, 0.9986, 0.0011], ["Si", 0.167, 0.3345, 0.0006], ["Si", 0.3305, 0.6713, 0.9997], ["Si", 0.3326, 0.1693, 0.9996], ["Si", 0.5005, 0.5037, 0.9993], ["Si", 0.6655, 0.8308, 0.9995], ["Si", 0.5019, 0.0023, 0.9999], ["Si", 0.6665, 0.332, 0.0], ["Si", 0.8323, 0.6687, 0.9988], ["Si", 0.8307, 0.1661, 0.0003], ["C", 0.1644, 0.667, 0.0147], ["C", 0.332, 0.0003, 0.0123], ["C", 0.1667, 0.1678, 0.0143], ["C", 0.3337, 0.5036, 0.0133], ["C", 0.4999, 0.8348, 0.0134], ["C", 0.5004, 0.3356, 0.0132], ["C", 0.666, 0.6657, 0.0139], ["C", 0.8325, 0.9998, 0.0133], ["C", 0.666, 0.1671, 0.0152], ["C", 0.8331, 0.5007, 0.0126], ["C", 0.9985, 0.8316, 0.0147], ["C", 0.9993, 0.3336, 0.0131], ["Si", 0.166, 0.6667, 0.0558], ["Si", 0.333, 0.0001, 0.0551], ["Si", 0.1669, 0.1669, 0.0557], ["Si", 0.3337, 0.501, 0.0553], ["Si", 0.5001, 0.8336, 0.0553], ["Si", 0.5002, 0.3339, 0.0553], ["Si", 0.6665, 0.6662, 0.0554], ["Si", 0.8329, 0.9998, 0.0553], ["Si", 0.6665, 0.1666, 0.056], ["Si", 0.8334, 0.5004, 0.055], ["Si", 0.9996, 0.8325, 0.0558], ["Si", 0.9998, 0.3335, 0.0553], ["C", 0.1667, 0.5, 0.0694], ["C", 0.3333, 0.8333, 0.0694], ["C", 0.1667, 1.0, 0.0694], ["C", 0.3333, 0.3333, 0.0694], ["C", 0.5, 0.6667, 0.0694], ["C", 0.5, 0.1667, 0.0694], ["C", 0.6667, 0.5, 0.0694], ["C", 0.8333, 0.8333, 0.0694], ["C", 0.6667, 1.0, 0.0694], ["C", 0.8333, 0.3333, 0.0694], ["C", 0.0, 0.6667, 0.0694], ["C", 0.0, 0.1667, 0.0694], ["Si", 0.1667, 0.5, 0.1112], ["Si", 0.3333, 0.8333, 0.1112], ["Si", 0.1667, 1.0, 0.1112], ["Si", 0.3333, 0.3333, 0.1112], ["Si", 0.5, 0.6667, 0.1112], ["Si", 0.5, 0.1667, 0.1112], ["Si", 0.6667, 0.5, 0.1112], ["Si", 0.8333, 0.8333, 0.1112], ["Si", 0.6667, 1.0, 0.1112], ["Si", 0.8333, 0.3333, 0.1112], ["Si", 0.0, 0.6667, 0.1112], ["Si", 0.0, 0.1667, 0.1112], ["C", 0.1667, 0.6667, 0.1251], ["C", 0.3333, 0.0, 0.1251], ["C", 0.1667, 0.1667, 0.1251], ["C", 0.3333, 0.5, 0.1251], ["C", 0.5, 0.8333, 0.1251], ["C", 0.5, 0.3333, 0.1251], ["C", 0.6667, 0.6667, 0.1251], ["C", 0.8333, 0.0, 0.1251], ["C", 0.6667, 0.1667, 0.1251], ["C", 0.8333, 0.5, 0.1251], ["C", 0.0, 0.8333, 0.1251], ["C", 0.0, 0.3333, 0.1251], ["Si", 0.1667, 0.6667, 0.1668], ["Si", 0.3333, 0.0, 0.1668], ["Si", 0.1667, 0.1667, 0.1668], ["Si", 0.3333, 0.5, 0.1668], ["Si", 0.5, 0.8333, 0.1668], ["Si", 0.5, 0.3333, 0.1668], ["Si", 0.6667, 0.6667, 0.1668], ["Si", 0.8333, 0.0, 0.1668], ["Si", 0.6667, 0.1667, 0.1668], ["Si", 0.8333, 0.5, 0.1668], ["Si", 0.0, 0.8333, 0.1668], ["Si", 0.0, 0.3333, 0.1668], ["C", 1.0, 0.5, 0.1806], ["C", 0.1667, 0.8333, 0.1806], ["C", 0.0, 0.0, 0.1806], ["C", 0.1667, 0.3333, 0.1806], ["C", 0.3333, 0.6667, 0.1806], ["C", 0.3333, 0.1667, 0.1806], ["C", 0.5, 0.5, 0.1806], ["C", 0.6667, 0.8333, 0.1806], ["C", 0.5, 1.0, 0.1806], ["C", 0.6667, 0.3333, 0.1806], ["C", 0.8333, 0.6667, 0.1806], ["C", 0.8333, 0.1667, 0.1806], ["Si", 1.0, 0.5, 0.2224], ["Si", 0.1667, 0.8333, 0.2224], ["Si", 0.0, 0.0, 0.2224], ["Si", 0.1667, 0.3333, 0.2224], ["Si", 0.3333, 0.6667, 0.2224], ["Si", 0.3333, 0.1667, 0.2224], ["Si", 0.5, 0.5, 0.2224], ["Si", 0.6667, 0.8333, 0.2224], ["Si", 0.5, 1.0, 0.2224], ["Si", 0.6667, 0.3333, 0.2224], ["Si", 0.8333, 0.6667, 0.2224], ["Si", 0.8333, 0.1667, 0.2224], ["C", 0.1667, 0.6667, 0.2363], ["C", 0.3333, 0.0, 0.2363], ["C", 0.1667, 0.1667, 0.2363], ["C", 0.3333, 0.5, 0.2363], ["C", 0.5, 0.8333, 0.2363], ["C", 0.5, 0.3333, 0.2363], ["C", 0.6667, 0.6667, 0.2363], ["C", 0.8333, 0.0, 0.2363], ["C", 0.6667, 0.1667, 0.2363], ["C", 0.8333, 0.5, 0.2363], ["C", 0.0, 0.8333, 0.2363], ["C", 0.0, 0.3333, 0.2363], ["H", 0.1667, 0.6667, 0.26], ["H", 0.3333, 0.0, 0.26], ["H", 0.1667, 0.1667, 0.26], ["H", 0.3333, 0.5, 0.26], ["H", 0.5, 0.8333, 0.26], ["H", 0.5, 0.3333, 0.26], ["H", 0.6667, 0.6667, 0.26], ["H", 0.8333, 0.0, 0.26], ["H", 0.6667, 0.1667, 0.26], ["H", 0.8333, 0.5, 0.26], ["H", 0.0, 0.8333, 0.26], ["H", 0.0, 0.3333, 0.26], ["O", 0.5433, 0.1399, 0.7803], ["Ti", 0.3277, 0.3371, 0.9445], ["O", 0.2226, 0.5826, 0.911], ["O", 0.1551, 0.963, 0.6877], ["Ti", 0.1562, 0.6518, 0.9403], ["O", 0.0167, 0.5117, 0.963], ["O", 0.4923, 0.5013, 0.962], ["Ti", 0.7959, 0.1811, 0.8862], ["O", 0.6808, 0.8913, 0.6417], ["O", 0.8207, 0.1634, 0.6412], ["O", 0.2336, 0.7621, 0.691], ["O", 0.9562, 0.6879, 0.6863], ["Si", 0.1957, 0.0274, 0.7694], ["O", 0.8431, 0.8307, 0.9178], ["Ti", 0.9917, 0.3919, 0.7708], ["O", 0.6239, 0.7473, 0.7374], ["O", 0.6106, 0.5038, 0.7586], ["Ti", 0.4209, 0.9353, 0.784], ["O", 0.2363, 0.4135, 0.8524], ["O", 0.9953, 0.4859, 0.6403], ["O", 0.9006, 0.0971, 0.8966], ["O", 0.8105, 0.1669, 0.9643], ["Ti", 0.7561, 0.0746, 0.8236], ["Ti", 0.6622, 0.7026, 0.932], ["O", 0.1231, 0.0966, 0.8597], ["O", 0.6692, 0.9882, 0.8633], ["O", 0.3932, 0.9763, 0.8239], ["Ti", 0.654, 0.5946, 0.7999], ["O", 0.699, 0.3691, 0.6432], ["O", 0.5522, 0.8913, 0.6866], ["O", 0.1096, 0.6064, 0.8564], ["Ti", 0.5091, 0.8321, 0.8792], ["O", 0.64, 0.5479, 0.6948], ["O", 0.6176, 0.9489, 0.7997], ["O", 0.839, 0.2797, 0.7426], ["O", 0.0813, 0.2555, 0.75], ["Ti", 0.0973, 0.0842, 0.6765], ["O", 0.9607, 0.3605, 0.889], ["O", 0.3657, 0.8732, 0.88], ["O", 0.8223, 0.4126, 0.6949], ["O", 0.1486, 0.8191, 0.6413], ["Si", 0.7346, 0.2663, 0.716], ["O", 0.1099, 0.9886, 0.9134], ["O", 0.1186, 0.5122, 0.7394], ["O", 0.3653, 0.5758, 0.6993], ["O", 0.633, 0.5478, 0.9045], ["O", 0.8824, 0.0097, 0.8268], ["Ti", 0.816, 0.394, 0.8198], ["Si", 0.3226, 0.3378, 0.6544], ["O", 0.3308, 0.1999, 0.7655], ["Ti", 0.5421, 0.288, 0.7656], ["O", 0.6651, 0.4036, 0.8031], ["O", 0.5517, 0.6986, 0.7904], ["Ti", 0.9898, 0.687, 0.8701], ["Ti", 0.3801, 0.7344, 0.6799], ["O", 0.3237, 0.193, 0.641], ["O", 0.1103, 0.8238, 0.8407], ["O", 0.5228, 0.0239, 0.9638], ["O", 0.4692, 0.479, 0.6422], ["Ti", 0.9511, 0.0627, 0.7393], ["O", 0.1463, 0.8149, 0.9633], ["Ti", 0.1891, 0.4289, 0.7178], ["Si", 0.1192, 0.8025, 0.6769], ["O", 0.5548, 0.7541, 0.91], ["Ti", 0.6311, 0.4877, 0.868], ["O", 0.2775, 0.3156, 0.906], ["Ti", 0.3604, 0.5941, 0.8143], ["Si", 0.6186, 0.8478, 0.7671], ["O", 0.5285, 0.0244, 0.6416], ["Ti", 0.7788, 0.5485, 0.6723], ["Ti", 0.1412, 0.4811, 0.878], ["O", 0.2596, 0.9219, 0.7664], ["O", 0.1815, 0.3368, 0.9643], ["O", 0.6588, 0.811, 0.9643], ["O", 0.7255, 0.1545, 0.6884], ["O", 0.0715, 0.9926, 0.745], ["O", 0.8213, 0.5156, 0.8556], ["O", 0.4628, 0.3164, 0.8619], ["O", 0.3497, 0.4483, 0.7441], ["O", 0.1782, 0.44, 0.7939], ["Ti", 0.2766, 0.2745, 0.8671], ["O", 0.3348, 0.1901, 0.9633], ["O", 0.1835, 0.3388, 0.6387], ["Ti", 0.9744, 0.9024, 0.8246], ["O", 0.7925, 0.9707, 0.7617], ["O", 0.0131, 0.0187, 0.6406], ["O", 0.8402, 0.7465, 0.8021], ["O", 0.408, 0.698, 0.8499], ["O", 0.2592, 0.2811, 0.6873], ["O", 0.8623, 0.2522, 0.8006], ["Ti", 0.9764, 0.9836, 0.8885], ["Ti", 0.0034, 0.8488, 0.9404], ["O", 0.9548, 0.5113, 0.7925], ["O", 0.3108, 0.7267, 0.8026], ["O", 0.8108, 0.6627, 0.6399], ["O", 0.0445, 0.352, 0.6884], ["O", 0.8335, 0.6823, 0.9628], ["O", 0.3115, 0.6845, 0.9642], ["O", 0.7575, 0.2363, 0.848], ["O", 0.489, 0.8699, 0.7538], ["O", 0.0369, 0.7021, 0.91], ["O", 0.1251, 0.0334, 0.8004], ["Si", 0.6538, 0.0133, 0.6616], ["O", 0.9447, 0.053, 0.6993], ["Ti", 0.5439, 0.5692, 0.7266], ["Ti", 0.9013, 0.3375, 0.6669], ["Ti", 0.2841, 0.8134, 0.8418], ["O", 0.9053, 0.8125, 0.8642], ["O", 0.666, 0.31, 0.9639], ["O", 0.4083, 0.4373, 0.8029], ["O", 0.6164, 0.5983, 0.8399], ["Si", 0.6673, 0.1667, 0.9507], ["O", 0.6714, 0.1662, 0.9153], ["Ti", 0.2659, 0.3434, 0.7768], ["O", 0.01, 0.987, 0.9657], ["O", 0.5892, 0.2612, 0.7276], ["O", 0.346, 0.6816, 0.641]]}, "structure_after_r2scan": {"lattice_angstrom": [[9.228, 5.328, 0.0], [-9.228, 5.328, 0.0], [0.0, 0.0, 45.285]], "sites_fractional": [["Si", 0.9998, 0.4996, 0.6048], ["Si", 0.1621, 0.8293, 0.6059], ["Si", 0.0017, 0.0025, 0.6046], ["Si", 0.1682, 0.3347, 0.6027], ["Si", 0.3357, 0.6701, 0.605], ["Si", 0.333, 0.1687, 0.6045], ["Si", 0.4969, 0.4995, 0.6057], ["Si", 0.6691, 0.8428, 0.6062], ["Si", 0.5042, 0.0046, 0.6058], ["Si", 0.6729, 0.3399, 0.607], ["Si", 0.8295, 0.6665, 0.6051], ["Si", 0.8327, 0.1658, 0.6035], ["C", 0.1669, 0.6665, 0.5916], ["C", 0.3326, 0.9997, 0.5934], ["C", 0.1673, 0.1672, 0.59], ["C", 0.3343, 0.5031, 0.5906], ["C", 0.5013, 0.8373, 0.5913], ["C", 0.5029, 0.3353, 0.5921], ["C", 0.663, 0.67, 0.5929], ["C", 0.8357, 0.0018, 0.5906], ["C", 0.668, 0.1711, 0.5913], ["C", 0.8356, 0.5033, 0.591], ["C", 0.9985, 0.8336, 0.5918], ["C", 0.0001, 0.3332, 0.5911], ["Si", 0.1664, 0.6664, 0.5498], ["Si", 0.3332, 0.9997, 0.5503], ["Si", 0.1665, 0.1663, 0.549], ["Si", 0.334, 0.5009, 0.5493], ["Si", 0.5004, 0.834, 0.5498], ["Si", 0.5011, 0.3338, 0.55], ["Si", 0.6653, 0.6673, 0.5502], ["Si", 0.8336, 0.9999, 0.5493], ["Si", 0.6666, 0.1677, 0.5497], ["Si", 0.8336, 0.5004, 0.5497], ["Si", 0.9995, 0.8331, 0.5499], ["Si", 0.9998, 0.3331, 0.5493], ["C", 0.1667, 0.5, 0.5358], ["C", 0.3333, 0.8333, 0.5358], ["C", 0.1667, 1.0, 0.5358], ["C", 0.3333, 0.3333, 0.5358], ["C", 0.5, 0.6667, 0.5358], ["C", 0.5, 0.1667, 0.5358], ["C", 0.6667, 0.5, 0.5358], ["C", 0.8333, 0.8333, 0.5358], ["C", 0.6667, 1.0, 0.5358], ["C", 0.8333, 0.3333, 0.5358], ["C", 0.0, 0.6667, 0.5358], ["C", 0.0, 0.1667, 0.5358], ["Si", 0.1667, 0.5, 0.4939], ["Si", 0.3333, 0.8333, 0.4939], ["Si", 0.1667, 1.0, 0.4939], ["Si", 0.3333, 0.3333, 0.4939], ["Si", 0.5, 0.6667, 0.4939], ["Si", 0.5, 0.1667, 0.4939], ["Si", 0.6667, 0.5, 0.4939], ["Si", 0.8333, 0.8333, 0.4939], ["Si", 0.6667, 1.0, 0.4939], ["Si", 0.8333, 0.3333, 0.4939], ["Si", 0.0, 0.6667, 0.4939], ["Si", 0.0, 0.1667, 0.4939], ["C", 0.1667, 0.6667, 0.48], ["C", 0.3333, 0.0, 0.48], ["C", 0.1667, 0.1667, 0.48], ["C", 0.3333, 0.5, 0.48], ["C", 0.5, 0.8333, 0.48], ["C", 0.5, 0.3333, 0.48], ["C", 0.6667, 0.6667, 0.48], ["C", 0.8333, 0.0, 0.48], ["C", 0.6667, 0.1667, 0.48], ["C", 0.8333, 0.5, 0.48], ["C", 0.0, 0.8333, 0.48], ["C", 0.0, 0.3333, 0.48], ["Si", 0.1667, 0.6667, 0.4383], ["Si", 0.3333, 0.0, 0.4383], ["Si", 0.1667, 0.1667, 0.4383], ["Si", 0.3333, 0.5, 0.4383], ["Si", 0.5, 0.8333, 0.4383], ["Si", 0.5, 0.3333, 0.4383], ["Si", 0.6667, 0.6667, 0.4383], ["Si", 0.8333, 0.0, 0.4383], ["Si", 0.6667, 0.1667, 0.4383], ["Si", 0.8333, 0.5, 0.4383], ["Si", 0.0, 0.8333, 0.4383], ["Si", 0.0, 0.3333, 0.4383], ["C", 1.0, 0.5, 0.4246], ["C", 0.1667, 0.8333, 0.4246], ["C", 0.0, 0.0, 0.4246], ["C", 0.1667, 0.3333, 0.4246], ["C", 0.3333, 0.6667, 0.4246], ["C", 0.3333, 0.1667, 0.4246], ["C", 0.5, 0.5, 0.4246], ["C", 0.6667, 0.8333, 0.4246], ["C", 0.5, 1.0, 0.4246], ["C", 0.6667, 0.3333, 0.4246], ["C", 0.8333, 0.6667, 0.4246], ["C", 0.8333, 0.1667, 0.4246], ["Si", 1.0, 0.5, 0.3827], ["Si", 0.1667, 0.8333, 0.3827], ["Si", 0.0, 0.0, 0.3827], ["Si", 0.1667, 0.3333, 0.3827], ["Si", 0.3333, 0.6667, 0.3827], ["Si", 0.3333, 0.1667, 0.3827], ["Si", 0.5, 0.5, 0.3827], ["Si", 0.6667, 0.8333, 0.3827], ["Si", 0.5, 1.0, 0.3827], ["Si", 0.6667, 0.3333, 0.3827], ["Si", 0.8333, 0.6667, 0.3827], ["Si", 0.8333, 0.1667, 0.3827], ["C", 0.1667, 0.6667, 0.3688], ["C", 0.3333, 0.0, 0.3688], ["C", 0.1667, 0.1667, 0.3688], ["C", 0.3333, 0.5, 0.3688], ["C", 0.5, 0.8333, 0.3688], ["C", 0.5, 0.3333, 0.3688], ["C", 0.6667, 0.6667, 0.3688], ["C", 0.8333, 0.0, 0.3688], ["C", 0.6667, 0.1667, 0.3688], ["C", 0.8333, 0.5, 0.3688], ["C", 0.0, 0.8333, 0.3688], ["C", 0.0, 0.3333, 0.3688], ["H", 0.1667, 0.6667, 0.3452], ["H", 0.3333, 0.0, 0.3452], ["H", 0.1667, 0.1667, 0.3452], ["H", 0.3333, 0.5, 0.3452], ["H", 0.5, 0.8333, 0.3452], ["H", 0.5, 0.3333, 0.3452], ["H", 0.6667, 0.6667, 0.3452], ["H", 0.8333, 0.0, 0.3452], ["H", 0.6667, 0.1667, 0.3452], ["H", 0.8333, 0.5, 0.3452], ["H", 0.0, 0.8333, 0.3452], ["H", 0.0, 0.3333, 0.3452], ["Si", 0.001, 0.4981, 0.0002], ["Si", 0.1623, 0.8269, 0.0003], ["Si", 0.9997, 0.9955, 0.0008], ["Si", 0.1668, 0.3322, 0.001], ["Si", 0.3311, 0.669, 0.0002], ["Si", 0.3322, 0.1673, 0.9994], ["Si", 0.4995, 0.5, 0.9998], ["Si", 0.6656, 0.8277, 0.9992], ["Si", 0.5017, 0.9995, 1.0], ["Si", 0.6664, 0.3287, 0.9998], ["Si", 0.831, 0.664, 0.9998], ["Si", 0.8308, 0.1634, 0.0006], ["C", 0.1645, 0.6644, 0.015], ["C", 0.3316, 0.9981, 0.012], ["C", 0.1659, 0.1649, 0.014], ["C", 0.3334, 0.5011, 0.0135], ["C", 0.5007, 0.8327, 0.0133], ["C", 0.5004, 0.3326, 0.013], ["C", 0.6652, 0.6628, 0.0141], ["C", 0.8325, 0.9971, 0.0131], ["C", 0.6658, 0.1647, 0.0153], ["C", 0.8326, 0.4972, 0.0128], ["C", 0.9983, 0.8292, 0.0146], ["C", 0.9991, 0.3305, 0.0135], ["Si", 0.166, 0.6663, 0.056], ["Si", 0.3329, 0.9997, 0.055], ["Si", 0.1666, 0.1662, 0.0556], ["Si", 0.3337, 0.5007, 0.0554], ["Si", 0.5004, 0.8333, 0.0552], ["Si", 0.5003, 0.3333, 0.0552], ["Si", 0.6662, 0.6657, 0.0556], ["Si", 0.8328, 0.9992, 0.0552], ["Si", 0.6664, 0.1662, 0.056], ["Si", 0.8332, 0.4996, 0.0552], ["Si", 0.9995, 0.8321, 0.0558], ["Si", 0.9998, 0.3328, 0.0555], ["C", 0.1667, 0.5, 0.0694], ["C", 0.3333, 0.8333, 0.0694], ["C", 0.1667, 1.0, 0.0694], ["C", 0.3333, 0.3333, 0.0694], ["C", 0.5, 0.6667, 0.0694], ["C", 0.5, 0.1667, 0.0694], ["C", 0.6667, 0.5, 0.0694], ["C", 0.8333, 0.8333, 0.0694], ["C", 0.6667, 1.0, 0.0694], ["C", 0.8333, 0.3333, 0.0694], ["C", 0.0, 0.6667, 0.0694], ["C", 0.0, 0.1667, 0.0694], ["Si", 0.1667, 0.5, 0.1112], ["Si", 0.3333, 0.8333, 0.1112], ["Si", 0.1667, 1.0, 0.1112], ["Si", 0.3333, 0.3333, 0.1112], ["Si", 0.5, 0.6667, 0.1112], ["Si", 0.5, 0.1667, 0.1112], ["Si", 0.6667, 0.5, 0.1112], ["Si", 0.8333, 0.8333, 0.1112], ["Si", 0.6667, 1.0, 0.1112], ["Si", 0.8333, 0.3333, 0.1112], ["Si", 0.0, 0.6667, 0.1112], ["Si", 0.0, 0.1667, 0.1112], ["C", 0.1667, 0.6667, 0.1251], ["C", 0.3333, 0.0, 0.1251], ["C", 0.1667, 0.1667, 0.1251], ["C", 0.3333, 0.5, 0.1251], ["C", 0.5, 0.8333, 0.1251], ["C", 0.5, 0.3333, 0.1251], ["C", 0.6667, 0.6667, 0.1251], ["C", 0.8333, 0.0, 0.1251], ["C", 0.6667, 0.1667, 0.1251], ["C", 0.8333, 0.5, 0.1251], ["C", 0.0, 0.8333, 0.1251], ["C", 0.0, 0.3333, 0.1251], ["Si", 0.1667, 0.6667, 0.1668], ["Si", 0.3333, 0.0, 0.1668], ["Si", 0.1667, 0.1667, 0.1668], ["Si", 0.3333, 0.5, 0.1668], ["Si", 0.5, 0.8333, 0.1668], ["Si", 0.5, 0.3333, 0.1668], ["Si", 0.6667, 0.6667, 0.1668], ["Si", 0.8333, 0.0, 0.1668], ["Si", 0.6667, 0.1667, 0.1668], ["Si", 0.8333, 0.5, 0.1668], ["Si", 0.0, 0.8333, 0.1668], ["Si", 0.0, 0.3333, 0.1668], ["C", 1.0, 0.5, 0.1806], ["C", 0.1667, 0.8333, 0.1806], ["C", 0.0, 0.0, 0.1806], ["C", 0.1667, 0.3333, 0.1806], ["C", 0.3333, 0.6667, 0.1806], ["C", 0.3333, 0.1667, 0.1806], ["C", 0.5, 0.5, 0.1806], ["C", 0.6667, 0.8333, 0.1806], ["C", 0.5, 1.0, 0.1806], ["C", 0.6667, 0.3333, 0.1806], ["C", 0.8333, 0.6667, 0.1806], ["C", 0.8333, 0.1667, 0.1806], ["Si", 1.0, 0.5, 0.2224], ["Si", 0.1667, 0.8333, 0.2224], ["Si", 0.0, 0.0, 0.2224], ["Si", 0.1667, 0.3333, 0.2224], ["Si", 0.3333, 0.6667, 0.2224], ["Si", 0.3333, 0.1667, 0.2224], ["Si", 0.5, 0.5, 0.2224], ["Si", 0.6667, 0.8333, 0.2224], ["Si", 0.5, 1.0, 0.2224], ["Si", 0.6667, 0.3333, 0.2224], ["Si", 0.8333, 0.6667, 0.2224], ["Si", 0.8333, 0.1667, 0.2224], ["C", 0.1667, 0.6667, 0.2363], ["C", 0.3333, 0.0, 0.2363], ["C", 0.1667, 0.1667, 0.2363], ["C", 0.3333, 0.5, 0.2363], ["C", 0.5, 0.8333, 0.2363], ["C", 0.5, 0.3333, 0.2363], ["C", 0.6667, 0.6667, 0.2363], ["C", 0.8333, 0.0, 0.2363], ["C", 0.6667, 0.1667, 0.2363], ["C", 0.8333, 0.5, 0.2363], ["C", 0.0, 0.8333, 0.2363], ["C", 0.0, 0.3333, 0.2363], ["H", 0.1667, 0.6667, 0.26], ["H", 0.3333, 0.0, 0.26], ["H", 0.1667, 0.1667, 0.26], ["H", 0.3333, 0.5, 0.26], ["H", 0.5, 0.8333, 0.26], ["H", 0.5, 0.3333, 0.26], ["H", 0.6667, 0.6667, 0.26], ["H", 0.8333, 0.0, 0.26], ["H", 0.6667, 0.1667, 0.26], ["H", 0.8333, 0.5, 0.26], ["H", 0.0, 0.8333, 0.26], ["H", 0.0, 0.3333, 0.26], ["O", 0.5357, 0.076, 0.779], ["Ti", 0.3251, 0.3361, 0.9439], ["O", 0.2264, 0.5556, 0.9146], ["O", 0.1505, 0.951, 0.6874], ["Ti", 0.156, 0.6375, 0.9409], ["O", 0.0163, 0.503, 0.9639], ["O", 0.4918, 0.4962, 0.9623], ["Ti", 0.8016, 0.1471, 0.8886], ["O", 0.6799, 0.8813, 0.6417], ["O", 0.8223, 0.1563, 0.6403], ["O", 0.2318, 0.7538, 0.6915], ["O", 0.954, 0.6697, 0.6861], ["Si", 0.1884, 0.9693, 0.7701], ["O", 0.8413, 0.8037, 0.9171], ["Ti", 0.9882, 0.3372, 0.7713], ["O", 0.6243, 0.6934, 0.7401], ["O", 0.6025, 0.4454, 0.7609], ["Ti", 0.4099, 0.8713, 0.7851], ["O", 0.2468, 0.3875, 0.8514], ["O", 0.9917, 0.4782, 0.6411], ["O", 0.9012, 0.0569, 0.8968], ["O", 0.8115, 0.1634, 0.9646], ["Ti", 0.7561, 0.0174, 0.8263], ["Ti", 0.6654, 0.6802, 0.9346], ["O", 0.1341, 0.0731, 0.8606], ["O", 0.6641, 0.949, 0.8656], ["O", 0.387, 0.9237, 0.8242], ["Ti", 0.6378, 0.5264, 0.8029], ["O", 0.6968, 0.359, 0.643], ["O", 0.547, 0.8756, 0.6866], ["O", 0.1155, 0.5586, 0.8609], ["Ti", 0.5033, 0.7917, 0.8808], ["O", 0.6331, 0.5073, 0.6951], ["O", 0.6132, 0.8923, 0.8028], ["O", 0.8369, 0.2479, 0.7427], ["O", 0.0643, 0.1913, 0.7573], ["Ti", 0.0917, 0.072, 0.6766], ["O", 0.9697, 0.3226, 0.8943], ["O", 0.3558, 0.8269, 0.881], ["O", 0.8201, 0.389, 0.6955], ["O", 0.1453, 0.8092, 0.6414], ["Si", 0.7345, 0.2398, 0.7159], ["O", 0.1102, 0.961, 0.9126], ["O", 0.1183, 0.4607, 0.7418], ["O", 0.3536, 0.5586, 0.6985], ["O", 0.6375, 0.5156, 0.9078], ["O", 0.8776, 0.9475, 0.8307], ["Ti", 0.814, 0.337, 0.8204], ["Si", 0.3219, 0.3296, 0.6541], ["O", 0.3216, 0.1435, 0.7677], ["Ti", 0.5351, 0.2277, 0.7674], ["O", 0.6552, 0.3394, 0.8044], ["O", 0.5469, 0.6404, 0.7932], ["Ti", 0.9891, 0.6325, 0.8717], ["Ti", 0.3743, 0.7215, 0.6798], ["O", 0.323, 0.1858, 0.6409], ["O", 0.0981, 0.758, 0.8392], ["O", 0.5235, 0.0201, 0.9639], ["O", 0.4677, 0.4723, 0.6423], ["Ti", 0.9462, 0.0085, 0.7421], ["O", 0.1427, 0.8046, 0.9637], ["Ti", 0.1984, 0.4052, 0.7148], ["Si", 0.1153, 0.7899, 0.6767], ["O", 0.5449, 0.7101, 0.9117], ["Ti", 0.6342, 0.4417, 0.873], ["O", 0.2591, 0.3096, 0.905], ["Ti", 0.352, 0.5339, 0.8176], ["Si", 0.616, 0.7899, 0.7705], ["O", 0.5278, 0.0157, 0.6418], ["Ti", 0.7774, 0.5278, 0.6711], ["Ti", 0.152, 0.4365, 0.884], ["O", 0.2542, 0.8652, 0.7665], ["O", 0.1834, 0.336, 0.9645], ["O", 0.6637, 0.8047, 0.9639], ["O", 0.7279, 0.1335, 0.6879], ["O", 0.0672, 0.938, 0.7451], ["O", 0.8174, 0.463, 0.8588], ["O", 0.4631, 0.2697, 0.8697], ["O", 0.3427, 0.3977, 0.7424], ["O", 0.1794, 0.392, 0.7946], ["Ti", 0.2831, 0.2474, 0.8682], ["O", 0.3328, 0.1913, 0.9629], ["O", 0.1838, 0.3329, 0.6388], ["Ti", 0.9621, 0.8284, 0.8244], ["O", 0.79, 0.9126, 0.7654], ["O", 0.0085, 0.0112, 0.6409], ["O", 0.8265, 0.6741, 0.8032], ["O", 0.4174, 0.6624, 0.851], ["O", 0.2588, 0.2706, 0.6872], ["O", 0.8486, 0.1937, 0.8006], ["Ti", 0.9782, 0.9465, 0.8862], ["Ti", 0.0009, 0.8381, 0.9418], ["O", 0.9556, 0.457, 0.7953], ["O", 0.3018, 0.6693, 0.8051], ["O", 0.8051, 0.6506, 0.6404], ["O", 0.0411, 0.3263, 0.6882], ["O", 0.8291, 0.6708, 0.9636], ["O", 0.3148, 0.6827, 0.9648], ["O", 0.7809, 0.1955, 0.85], ["O", 0.4847, 0.8071, 0.7564], ["O", 0.0369, 0.6705, 0.9109], ["O", 0.1105, 0.9608, 0.801], ["Si", 0.6489, 0.9973, 0.6615], ["O", 0.946, 0.0308, 0.7021], ["Ti", 0.5475, 0.5156, 0.7294], ["Ti", 0.9035, 0.3226, 0.6664], ["Ti", 0.2791, 0.7598, 0.8425], ["O", 0.9108, 0.7656, 0.8653], ["O", 0.6663, 0.3052, 0.9636], ["O", 0.4001, 0.3791, 0.8044], ["O", 0.6059, 0.5353, 0.8427], ["Si", 0.6683, 0.1617, 0.9507], ["O", 0.6747, 0.1536, 0.9154], ["Ti", 0.2611, 0.295, 0.776], ["O", 0.0081, 0.9808, 0.9651], ["O", 0.5849, 0.2211, 0.7284], ["O", 0.3435, 0.6753, 0.6409]]}, "definitions": "The barrier for holes is the channel's valence edge less the insulator's, and that for electrons is the insulator's conduction edge less the channel's. By our own rule, the glass's valence edge passes over one filled level for every 20 anions, which in oxides usually puts it 0.2 to 0.7 eV under the highest, and with nitrogen can put it further. Its conduction edge passes over up to as many empty levels that are spread over fewer than ten atoms.", "notes_on_the_results": {"known_limit": "Against 12 measured cases on GaN and SiC, ten of this method's conduction edges were within about 0.8 eV, as often high as low. MgO's was about 3 eV too low, and that of an oxide of Al and Ti 1.5 eV too high. So a change in the barrier for electrons between insulators was no better than predicting none. "}, "run_times": ["r²SCAN and HSE06 on the channel's crystal (8 atoms): 8 s on 16 vCPUs (Intel Xeon).", "melt, quench and vibrations of the glass with PET-MAD, 6 runs (105 atoms): 2,420 to 3,205 s each on 4 vCPUs (AMD EPYC).", "r²SCAN relaxation of the glass in the DFT code, 6 runs (105 atoms): 201 to 1,240 s each on 16 vCPUs (AMD EPYC, Intel Xeon).", "levels of the glass in the DFT code, once with HSE06 and twice with dielectric-dependent PBE0, 6 runs (105 atoms): 332 to 901 s each on 16 vCPUs (AMD EPYC, Intel Xeon).", "melt and quench of the insulator on the channel with PET-MAD, 10 runs (285 atoms): 580 to 1,775 s each on 16 vCPUs (AMD EPYC, Intel Xeon).", "r²SCAN relaxation of the stack in the DFT code, 10 runs (381 atoms): 153 to 373 s each on 16 vCPUs (AMD EPYC, Intel Xeon)."]}